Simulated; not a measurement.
{"material": "amorphous Si₀.₅Ti₀.₅O₁.₂₂N₀.₅₂ on InGaP₂", "family": "amorphous insulators on silicon, germanium and other cubic channels", "design": {"channel": "InGaP2", "host": "Ti", "guest": "Si", "share": 0.5, "nitrogen": 0.3}, "what": "one periodic stack of amorphous Si₀.₅Ti₀.₅O₁.₂₂N₀.₅₂ and InGaP₂(001), with two interfaces", "formula": "Ga24In24Ti26N30O71P40Si26", "method": "A stack is periodic, with two abrupt interfaces on InGaP₂(001), and has no native oxide, interlayer, hydrogen or fixed charge. Both of the channel's faces end in Ga and In. The insulator has just enough extra anions to take the electrons of the faces' cut bonds. The channel is an unstrained, ordered cell of eight atoms, and not a random alloy. The insulator was melted and quenched between the faces by the learned potential PET-MAD, with every mass set to 25 u, under restraints that keep the channel whole, its back bonds free of anions, the anions apart and the film unpolarised. Then r²SCAN relaxed it for up to about eight steps at one k-point, with the channel's inner planes held, and lined up the two sides by the potentials at their atoms. The insulator's edges are medians over 6 cells of the glass alone, which PET-MAD quenched and r²SCAN relaxed. They are from PBE0 with 1/ε∞ of exact exchange, in one snapshot of PET-MAD's zero-point and 300 K vibrations. The channel's edges are HSE06's at r²SCAN's lattice, with the valence edge raised as spin–orbit coupling raises r²SCAN's. The code is our DFT code, but for the channel's lattice and spin–orbit shift and the glass's ε∞, which are VASP's.", "check_against_measurements": {"summary": "This method failed its check, against internal photoemission from one group on 12 channels and photoemission from seven groups on silicon. Between channels, a change in the insulator's conduction edge over the channel's valence edge was 0.68 eV off (root mean square), where 0.5 was allowed and predicting no change gives 0.70. A change of insulator was 0.69 eV off for electrons, against 0.64, and 0.87 for holes, against 0.92. Without silica, both were about twice as far off as predicting no change. Against internal photoemission, the conduction edges of insulators other than silica lay 0.5 eV too low on silicon, on average, and 0.5 eV too high on germanium. Barriers for holes were 0.7 eV too high on average, and Al₂O₃'s and HfO₂'s on silicon 0.9 to 2.3 eV too high. Nine of the alloy channels weren't compared, SiGe among them. The channel's gap, which the barrier for electrons subtracts, is unchecked, as are the density, the permittivity and the bonds.", "properties": {}}, "caveats": ["The potential feels no long-range field, and it sets where the ions near the interface end up, and so the interface's dipole. Melting eight pairs again in r²SCAN moved their mean barriers by up to 0.7 eV, and the standard errors leave that out.", "A stack has a gap if r²SCAN gives it over 0.3 eV at its one k-point. The others are averaged in, and the mean is unsound if they are the majority.", "By our own rule, a cell is partly crystallised if its cations' strongest Bragg peak is over half a perfect crystal's. Glassy ones have 0.15 to 0.4 of it, and some lie between.", "The hybrid's gaps of these glasses can miss those of real films by about 2 eV either way. Silica's is 9.9 eV against a measured 8.9 (Afanas'ev and Stesmans, 2000)."], "this_stack": {"electron_barrier_ev": 1.317, "hole_barrier_ev": 1.513, "r2scan_gap_at_one_k_point_ev": 1.927}, "mean_of_all_stacks": {"electron_barrier_ev": 1.148, "hole_barrier_ev": 1.683, "percent_with_a_gap": 100.0}, "partly_crystallised": false, "strongest_bragg_peak_of_the_cations": 0.229, "mean_atom_of_the_channel_faces": {"bonds_to_insulator_anions": 2.188, "bonds_to_insulator_cations": 0.125, "bonds_along_the_face": 0.0, "share_with_under_four_bonds": 0.125}, "largest_force_left_ev_angstrom": 0.076, "quench_ps": 13.8, "structure_from_learned_potential": {"lattice_angstrom": [[11.355, 0.0, 0.0], [0.0, 11.355, 0.0], [0.0, 0.0, 32.73]], "sites_fractional": [["Ga", 0.0002, 0.9968, 0.4197], ["In", 0.2693, 0.2643, 0.4268], ["Ga", 0.0009, 0.452, 0.4427], ["In", 0.2648, 0.7707, 0.4352], ["Ga", 0.4739, 0.9871, 0.4342], ["In", 0.7456, 0.2865, 0.4529], ["Ga", 0.4867, 0.506, 0.4336], ["In", 0.7804, 0.7812, 0.4305], ["P", 0.1111, 0.3693, 0.3885], ["P", 0.3973, 0.1292, 0.3871], ["P", 0.1161, 0.862, 0.3859], ["P", 0.3904, 0.6413, 0.3892], ["P", 0.6177, 0.3791, 0.3952], ["P", 0.8792, 0.1454, 0.3931], ["P", 0.6118, 0.8766, 0.3921], ["P", 0.9008, 0.6222, 0.3958], ["Ga", 0.995, 0.2478, 0.3458], ["In", 0.2523, 0.0018, 0.3463], ["Ga", 0.997, 0.742, 0.3455], ["In", 0.2522, 0.5065, 0.3484], ["Ga", 0.5091, 0.2571, 0.3462], ["In", 0.752, 0.0084, 0.3491], ["Ga", 0.506, 0.7549, 0.3455], ["In", 0.7547, 0.5052, 0.3503], ["P", 0.1144, 0.125, 0.3036], ["P", 0.3856, 0.375, 0.3036], ["P", 0.1144, 0.625, 0.3036], ["P", 0.3856, 0.875, 0.3036], ["P", 0.6144, 0.125, 0.3036], ["P", 0.8856, 0.375, 0.3036], ["P", 0.6144, 0.625, 0.3036], ["P", 0.8856, 0.875, 0.3036], ["Ga", 0.0, 0.0, 0.2602], ["In", 0.25, 0.25, 0.2602], ["Ga", 0.0, 0.5, 0.2602], ["In", 0.25, 0.75, 0.2602], ["Ga", 0.5, 0.0, 0.2602], ["In", 0.75, 0.25, 0.2602], ["Ga", 0.5, 0.5, 0.2602], ["In", 0.75, 0.75, 0.2602], ["P", 0.1144, 0.375, 0.2168], ["P", 0.3856, 0.125, 0.2168], ["P", 0.1144, 0.875, 0.2168], ["P", 0.3856, 0.625, 0.2168], ["P", 0.6144, 0.375, 0.2168], ["P", 0.8856, 0.125, 0.2168], ["P", 0.6144, 0.875, 0.2168], ["P", 0.8856, 0.625, 0.2168], ["Ga", 0.0, 0.25, 0.1735], ["In", 0.25, 0.0, 0.1735], ["Ga", 0.0, 0.75, 0.1735], ["In", 0.25, 0.5, 0.1735], ["Ga", 0.5, 0.25, 0.1735], ["In", 0.75, 0.0, 0.1735], ["Ga", 0.5, 0.75, 0.1735], ["In", 0.75, 0.5, 0.1735], ["P", 0.1144, 0.125, 0.1301], ["P", 0.3856, 0.375, 0.1301], ["P", 0.1144, 0.625, 0.1301], ["P", 0.3856, 0.875, 0.1301], ["P", 0.6144, 0.125, 0.1301], ["P", 0.8856, 0.375, 0.1301], ["P", 0.6144, 0.625, 0.1301], ["P", 0.8856, 0.875, 0.1301], ["Ga", 0.9983, 0.9985, 0.0869], ["In", 0.2447, 0.2553, 0.0864], ["Ga", 0.9965, 0.5006, 0.0836], ["In", 0.2537, 0.7445, 0.0884], ["Ga", 0.5005, 0.0003, 0.0882], ["In", 0.7588, 0.244, 0.0866], ["Ga", 0.4971, 0.4999, 0.0868], ["In", 0.7554, 0.7513, 0.0862], ["P", 0.1041, 0.3659, 0.0378], ["P", 0.3884, 0.1308, 0.047], ["P", 0.1301, 0.8805, 0.0467], ["P", 0.3751, 0.6182, 0.0421], ["P", 0.6277, 0.3827, 0.0462], ["P", 0.8732, 0.1037, 0.042], ["P", 0.6181, 0.8804, 0.0458], ["P", 0.8917, 0.6376, 0.0356], ["Ga", 0.0073, 0.2038, 0.0009], ["In", 0.2756, 0.9957, 0.0024], ["Ga", 0.0365, 0.7696, 0.9975], ["In", 0.2334, 0.4997, 0.9949], ["Ga", 0.5104, 0.2543, 0.0074], ["In", 0.7046, 0.0162, 0.991], ["Ga", 0.5022, 0.7527, 0.0066], ["In", 0.7088, 0.549, 0.0035], ["N", 0.3937, 0.2837, 0.6951], ["N", 0.4582, 0.7656, 0.9129], ["Ti", 0.4739, 0.4617, 0.8537], ["N", 0.4985, 0.5523, 0.4899], ["Si", 0.517, 0.2074, 0.6868], ["Si", 0.1044, 0.9949, 0.9392], ["Si", 0.4942, 0.6386, 0.7152], ["Ti", 0.5527, 0.1484, 0.916], ["O", 0.6909, 0.4967, 0.5309], ["O", 0.8359, 0.5488, 0.7136], ["O", 0.1162, 0.4426, 0.4885], ["O", 0.9518, 0.0977, 0.7691], ["O", 0.8134, 0.2226, 0.6421], ["N", 0.5795, 0.8777, 0.837], ["O", 0.6342, 0.6446, 0.714], ["Si", 0.7118, 0.9399, 0.7242], ["O", 0.7921, 0.8295, 0.7095], ["Ti", 0.935, 0.6066, 0.6135], ["O", 0.7465, 0.1408, 0.495], ["O", 0.4177, 0.875, 0.9814], ["O", 0.0317, 0.2173, 0.623], ["Si", 0.9096, 0.4318, 0.7059], ["O", 0.4143, 0.3737, 0.9835], ["O", 0.1102, 0.6446, 0.9683], ["Ti", 0.1871, 0.1767, 0.5998], ["O", 0.1477, 0.2779, 0.5478], ["O", 0.1128, 0.0922, 0.978], ["N", 0.784, 0.8973, 0.8678], ["Ti", 0.3333, 0.659, 0.7921], ["N", 0.2778, 0.175, 0.485], ["O", 0.2209, 0.4392, 0.7003], ["O", 0.844, 0.308, 0.718], ["O", 0.1573, 0.8142, 0.6539], ["O", 0.0085, 0.4677, 0.9098], ["Ti", 0.2693, 0.5007, 0.4892], ["N", 0.491, 0.9884, 0.9066], ["Ti", 0.1884, 0.4513, 0.8756], ["Si", 0.3631, 0.4251, 0.6871], ["Ti", 0.1136, 0.3147, 0.6707], ["O", 0.0259, 0.061, 0.9036], ["N", 0.9124, 0.7124, 0.9035], ["O", 0.3153, 0.9827, 0.8464], ["N", 0.568, 0.9098, 0.7072], ["O", 0.0153, 0.8798, 0.9529], ["Si", 0.8091, 0.0925, 0.7674], ["Ti", 0.8502, 0.881, 0.9177], ["Ti", 0.729, 0.4327, 0.5806], ["N", 0.742, 0.9576, 0.7769], ["O", 0.7089, 0.8598, 0.944], ["Si", 0.0985, 0.9483, 0.6504], ["N", 0.4781, 0.505, 0.9108], ["Ti", 0.8045, 0.7961, 0.5362], ["O", 0.0964, 0.0261, 0.4665], ["Si", 0.4087, 0.6254, 0.6297], ["O", 0.9942, 0.9345, 0.6161], ["O", 0.9344, 0.2554, 0.9535], ["N", 0.4219, 0.9745, 0.7803], ["Ti", 0.2892, 0.1459, 0.6785], ["N", 0.7587, 0.7134, 0.4888], ["N", 0.5841, 0.1488, 0.9712], ["O", 0.759, 0.1942, 0.7973], ["Si", 0.536, 0.64, 0.9236], ["Si", 0.4616, 0.9997, 0.7319], ["Si", 0.7222, 0.8717, 0.8196], ["O", 0.2202, 0.5536, 0.7723], ["Ti", 0.4517, 0.0657, 0.5908], ["O", 0.4556, 0.9065, 0.6289], ["N", 0.1484, 0.191, 0.7075], ["O", 0.8796, 0.939, 0.4544], ["O", 0.6517, 0.6642, 0.8918], ["N", 0.3374, 0.1701, 0.5692], ["Si", 0.5272, 0.8338, 0.6633], ["O", 0.3265, 0.703, 0.6003], ["O", 0.3659, 0.4949, 0.6434], ["Ti", 0.8903, 0.1626, 0.9139], ["Si", 0.3879, 0.8912, 0.931], ["O", 0.5292, 0.1259, 0.728], ["O", 0.7428, 0.9555, 0.5266], ["O", 0.1767, 0.9963, 0.7766], ["O", 0.2457, 0.651, 0.4822], ["O", 0.4451, 0.2733, 0.9116], ["N", 0.3254, 0.936, 0.4562], ["Ti", 0.4765, 0.0074, 0.8364], ["O", 0.5926, 0.354, 0.5763], ["O", 0.1239, 0.6465, 0.7075], ["O", 0.3213, 0.4042, 0.851], ["O", 0.3511, 0.3794, 0.5254], ["N", 0.665, 0.7362, 0.5592], ["O", 0.0456, 0.9764, 0.6951], ["O", 0.8355, 0.0395, 0.9447], ["Ti", 0.6011, 0.8577, 0.8947], ["Ti", 0.8842, 0.0322, 0.5024], ["Ti", 0.7973, 0.6641, 0.8636], ["O", 0.2614, 0.7948, 0.8034], ["Ti", 0.778, 0.6824, 0.688], ["O", 0.4428, 0.5942, 0.827], ["O", 0.9613, 0.1653, 0.5186], ["O", 0.1002, 0.6007, 0.6245], ["Si", 0.1459, 0.525, 0.732], ["O", 0.8738, 0.2904, 0.87], ["O", 0.5551, 0.1506, 0.8444], ["Ti", 0.5316, 0.4032, 0.5243], ["O", 0.5784, 0.0889, 0.5575], ["O", 0.2581, 0.4253, 0.9317], ["Ti", 0.6896, 0.2442, 0.8442], ["N", 0.9615, 0.4095, 0.657], ["O", 0.7116, 0.1784, 0.8979], ["O", 0.5537, 0.0198, 0.4799], ["N", 0.2383, 0.2762, 0.6388], ["N", 0.9267, 0.7291, 0.5718], ["Si", 0.6532, 0.6714, 0.6055], ["O", 0.4793, 0.1329, 0.6454], ["O", 0.7697, 0.7345, 0.8139], ["O", 0.5287, 0.6004, 0.6035], ["N", 0.2133, 0.0315, 0.6311], ["O", 0.5803, 0.3068, 0.4882], ["O", 0.0289, 0.4422, 0.7351], ["Ti", 0.6313, 0.6392, 0.5122], ["O", 0.6534, 0.7717, 0.6431], ["Si", 0.4025, 0.3925, 0.9345], ["N", 0.247, 0.9462, 0.9376], ["O", 0.3411, 0.01, 0.7049], ["N", 0.4442, 0.7082, 0.6721], ["O", 0.6125, 0.3832, 0.8409], ["Si", 0.7676, 0.2162, 0.6897], ["O", 0.8574, 0.5169, 0.8513], ["Ti", 0.9847, 0.3212, 0.5239], ["O", 0.3713, 0.9424, 0.5619], ["N", 0.5818, 0.6421, 0.9732], ["Si", 0.0136, 0.8521, 0.5751], ["Si", 0.0834, 0.6914, 0.6626], ["Si", 0.283, 0.2498, 0.5302], ["N", 0.8976, 0.371, 0.4772], ["O", 0.9538, 0.9233, 0.5362], ["O", 0.1666, 0.6088, 0.8773], ["Si", 0.2869, 0.9369, 0.8001], ["N", 0.8873, 0.3626, 0.5747], ["N", 0.7678, 0.0847, 0.7155], ["Ti", 0.0452, 0.6273, 0.9154], ["Ti", 0.0824, 0.0657, 0.7396], ["Si", 0.9451, 0.4131, 0.8669], ["O", 0.4329, 0.7053, 0.7536], ["O", 0.1536, 0.8453, 0.5682], ["Si", 0.918, 0.3038, 0.6222], ["N", 0.7576, 0.5672, 0.6168], ["O", 0.6389, 0.277, 0.6838], ["O", 0.07, 0.3923, 0.843], ["N", 0.9322, 0.7009, 0.6593], ["Ti", 0.2917, 0.8622, 0.5983], ["Si", 0.2352, 0.0387, 0.473], ["O", 0.4432, 0.5045, 0.7176], ["O", 0.3324, 0.4335, 0.4428], ["Si", 0.6417, 0.0561, 0.5147]]}, "structure_after_r2scan": {"lattice_angstrom": [[11.355, 0.0, 0.0], [0.0, 11.355, 0.0], [0.0, 0.0, 32.73]], "sites_fractional": [["Ga", 0.9998, 0.9942, 0.4199], ["In", 0.269, 0.2623, 0.4271], ["Ga", 0.0031, 0.4463, 0.444], ["In", 0.2641, 0.7677, 0.4352], ["Ga", 0.4749, 0.9852, 0.4341], ["In", 0.7478, 0.28, 0.4532], ["Ga", 0.4848, 0.5035, 0.4331], ["In", 0.7807, 0.7797, 0.4307], ["P", 0.1103, 0.3668, 0.3885], ["P", 0.3982, 0.1282, 0.3871], ["P", 0.1153, 0.8596, 0.3858], ["P", 0.3907, 0.6406, 0.3888], ["P", 0.6181, 0.3769, 0.3956], ["P", 0.8795, 0.1439, 0.3935], ["P", 0.6117, 0.874, 0.392], ["P", 0.9016, 0.6211, 0.396], ["Ga", 0.9943, 0.2467, 0.3457], ["In", 0.2518, 0.001, 0.3469], ["Ga", 0.9957, 0.7408, 0.3454], ["In", 0.2515, 0.5051, 0.3489], ["Ga", 0.5094, 0.257, 0.3465], ["In", 0.7513, 0.007, 0.3494], ["Ga", 0.5058, 0.7542, 0.3452], ["In", 0.754, 0.5044, 0.3507], ["P", 0.1144, 0.125, 0.3036], ["P", 0.3856, 0.375, 0.3036], ["P", 0.1144, 0.625, 0.3036], ["P", 0.3856, 0.875, 0.3036], ["P", 0.6144, 0.125, 0.3036], ["P", 0.8856, 0.375, 0.3036], ["P", 0.6144, 0.625, 0.3036], ["P", 0.8856, 0.875, 0.3036], ["Ga", 0.0, 0.0, 0.2602], ["In", 0.25, 0.25, 0.2602], ["Ga", 0.0, 0.5, 0.2602], ["In", 0.25, 0.75, 0.2602], ["Ga", 0.5, 0.0, 0.2602], ["In", 0.75, 0.25, 0.2602], ["Ga", 0.5, 0.5, 0.2602], ["In", 0.75, 0.75, 0.2602], ["P", 0.1144, 0.375, 0.2168], ["P", 0.3856, 0.125, 0.2168], ["P", 0.1144, 0.875, 0.2168], ["P", 0.3856, 0.625, 0.2168], ["P", 0.6144, 0.375, 0.2168], ["P", 0.8856, 0.125, 0.2168], ["P", 0.6144, 0.875, 0.2168], ["P", 0.8856, 0.625, 0.2168], ["Ga", 0.0, 0.25, 0.1735], ["In", 0.25, 0.0, 0.1735], ["Ga", 0.0, 0.75, 0.1735], ["In", 0.25, 0.5, 0.1735], ["Ga", 0.5, 0.25, 0.1735], ["In", 0.75, 0.0, 0.1735], ["Ga", 0.5, 0.75, 0.1735], ["In", 0.75, 0.5, 0.1735], ["P", 0.1144, 0.125, 0.1301], ["P", 0.3856, 0.375, 0.1301], ["P", 0.1144, 0.625, 0.1301], ["P", 0.3856, 0.875, 0.1301], ["P", 0.6144, 0.125, 0.1301], ["P", 0.8856, 0.375, 0.1301], ["P", 0.6144, 0.625, 0.1301], ["P", 0.8856, 0.875, 0.1301], ["Ga", 0.9973, 0.9988, 0.0869], ["In", 0.2437, 0.2556, 0.0862], ["Ga", 0.9967, 0.4994, 0.0834], ["In", 0.2533, 0.7446, 0.0881], ["Ga", 0.5003, 0.9998, 0.0881], ["In", 0.7577, 0.245, 0.0865], ["Ga", 0.4968, 0.4998, 0.0864], ["In", 0.7549, 0.7508, 0.086], ["P", 0.1015, 0.3632, 0.0374], ["P", 0.3866, 0.1292, 0.047], ["P", 0.1278, 0.8802, 0.0466], ["P", 0.3727, 0.6162, 0.0416], ["P", 0.6261, 0.3818, 0.0455], ["P", 0.8702, 0.1016, 0.0421], ["P", 0.6153, 0.8776, 0.0455], ["P", 0.891, 0.6368, 0.0358], ["Ga", 0.0036, 0.2005, 0.0003], ["In", 0.2724, 0.9942, 0.0022], ["Ga", 0.0349, 0.7666, 0.9975], ["In", 0.2316, 0.496, 0.9947], ["Ga", 0.5073, 0.2529, 0.0072], ["In", 0.7013, 0.0137, 0.9911], ["Ga", 0.4995, 0.7498, 0.0058], ["In", 0.7087, 0.5481, 0.0027], ["N", 0.3925, 0.2761, 0.6951], ["N", 0.4531, 0.7613, 0.9131], ["Ti", 0.4689, 0.4566, 0.8535], ["N", 0.4995, 0.5455, 0.4896], ["Si", 0.5149, 0.1993, 0.6864], ["Si", 0.1006, 0.9917, 0.9391], ["Si", 0.4925, 0.6303, 0.7151], ["Ti", 0.5476, 0.1433, 0.9164], ["O", 0.6932, 0.488, 0.5303], ["O", 0.8365, 0.5403, 0.7138], ["O", 0.1202, 0.4368, 0.4877], ["O", 0.9497, 0.0928, 0.7689], ["O", 0.8152, 0.2108, 0.6424], ["N", 0.5781, 0.8743, 0.8376], ["O", 0.633, 0.6352, 0.7142], ["Si", 0.7112, 0.9317, 0.7245], ["O", 0.7927, 0.8215, 0.7104], ["Ti", 0.9331, 0.5979, 0.613], ["O", 0.7465, 0.1337, 0.4957], ["O", 0.414, 0.8734, 0.9816], ["O", 0.0327, 0.2074, 0.6219], ["Si", 0.9089, 0.4221, 0.7063], ["O", 0.4099, 0.3714, 0.9834], ["O", 0.1067, 0.6398, 0.9688], ["Ti", 0.1861, 0.1667, 0.5998], ["O", 0.1478, 0.2711, 0.5477], ["O", 0.1093, 0.0891, 0.9779], ["N", 0.7825, 0.891, 0.868], ["Ti", 0.3313, 0.652, 0.7915], ["N", 0.2776, 0.171, 0.4845], ["O", 0.2199, 0.4303, 0.7004], ["O", 0.8406, 0.2998, 0.7182], ["O", 0.1555, 0.8038, 0.654], ["O", 0.9981, 0.4612, 0.9119], ["Ti", 0.2713, 0.4965, 0.4895], ["N", 0.4875, 0.9831, 0.9068], ["Ti", 0.1846, 0.4437, 0.8757], ["Si", 0.3622, 0.4173, 0.6874], ["Ti", 0.1155, 0.3053, 0.6708], ["O", 0.0201, 0.0566, 0.9038], ["N", 0.906, 0.7061, 0.9046], ["O", 0.3123, 0.9752, 0.8456], ["N", 0.5681, 0.9001, 0.7068], ["O", 0.0122, 0.8764, 0.9531], ["Si", 0.807, 0.0858, 0.7674], ["Ti", 0.848, 0.8762, 0.918], ["Ti", 0.7297, 0.4204, 0.5794], ["N", 0.7407, 0.9508, 0.7772], ["O", 0.7057, 0.8553, 0.9438], ["Si", 0.0974, 0.9377, 0.65], ["N", 0.4725, 0.5002, 0.9105], ["Ti", 0.8042, 0.7887, 0.5363], ["O", 0.0979, 0.0198, 0.466], ["Si", 0.4088, 0.6159, 0.6295], ["O", 0.9937, 0.9243, 0.6155], ["O", 0.9277, 0.2512, 0.9535], ["N", 0.4194, 0.9656, 0.7796], ["Ti", 0.2909, 0.1346, 0.6784], ["N", 0.7579, 0.7077, 0.4884], ["N", 0.5812, 0.1468, 0.9712], ["O", 0.7551, 0.1867, 0.7975], ["Si", 0.5307, 0.6354, 0.9235], ["Si", 0.4597, 0.9888, 0.7309], ["Si", 0.7199, 0.8656, 0.82], ["O", 0.2188, 0.5448, 0.7724], ["Ti", 0.4503, 0.057, 0.5905], ["O", 0.4578, 0.8969, 0.6283], ["N", 0.1486, 0.1824, 0.7073], ["O", 0.878, 0.9358, 0.454], ["O", 0.6458, 0.6607, 0.8913], ["N", 0.3369, 0.1624, 0.5689], ["Si", 0.5283, 0.8239, 0.6629], ["O", 0.3258, 0.6924, 0.6], ["O", 0.365, 0.4861, 0.6435], ["Ti", 0.8844, 0.157, 0.914], ["Si", 0.3843, 0.8873, 0.9311], ["O", 0.5256, 0.1159, 0.7269], ["O", 0.7435, 0.9482, 0.5273], ["O", 0.175, 0.9893, 0.7758], ["O", 0.2473, 0.6461, 0.4815], ["O", 0.4392, 0.2673, 0.9119], ["N", 0.3265, 0.9328, 0.455], ["Ti", 0.4729, 0.0018, 0.8357], ["O", 0.5915, 0.3444, 0.5748], ["O", 0.1204, 0.6364, 0.7076], ["O", 0.318, 0.398, 0.8505], ["O", 0.3518, 0.3726, 0.5254], ["N", 0.6671, 0.7251, 0.5592], ["O", 0.043, 0.9685, 0.6943], ["O", 0.8325, 0.0346, 0.9458], ["Ti", 0.5983, 0.8536, 0.8953], ["Ti", 0.8839, 0.0254, 0.5025], ["Ti", 0.7926, 0.6584, 0.8638], ["O", 0.2584, 0.787, 0.8031], ["Ti", 0.777, 0.6747, 0.6895], ["O", 0.441, 0.5901, 0.8271], ["O", 0.9631, 0.157, 0.5178], ["O", 0.0976, 0.591, 0.6248], ["Si", 0.1439, 0.5154, 0.7322], ["O", 0.8642, 0.2864, 0.8708], ["O", 0.5496, 0.1449, 0.8444], ["Ti", 0.5316, 0.3956, 0.5232], ["O", 0.5786, 0.0815, 0.5579], ["O", 0.253, 0.4197, 0.9316], ["Ti", 0.685, 0.2379, 0.8443], ["N", 0.9615, 0.3978, 0.6576], ["O", 0.7053, 0.1687, 0.8977], ["O", 0.5561, 0.0096, 0.4803], ["N", 0.2396, 0.2651, 0.6387], ["N", 0.9264, 0.7199, 0.5713], ["Si", 0.6542, 0.6601, 0.6055], ["O", 0.4727, 0.1251, 0.6452], ["O", 0.7649, 0.7283, 0.8141], ["O", 0.5287, 0.5915, 0.6033], ["N", 0.2126, 0.0206, 0.6306], ["O", 0.5798, 0.299, 0.487], ["O", 0.0273, 0.4329, 0.7359], ["Ti", 0.6329, 0.6302, 0.5119], ["O", 0.6551, 0.7603, 0.6433], ["Si", 0.3978, 0.3876, 0.9343], ["N", 0.2434, 0.9434, 0.9374], ["O", 0.3388, 0.9963, 0.7041], ["N", 0.4443, 0.6989, 0.6717], ["O", 0.6082, 0.3771, 0.8416], ["Si", 0.7663, 0.2072, 0.6896], ["O", 0.8536, 0.5126, 0.8518], ["Ti", 0.9853, 0.3122, 0.5247], ["O", 0.3709, 0.9334, 0.5619], ["N", 0.5784, 0.6378, 0.9728], ["Si", 0.0136, 0.843, 0.5745], ["Si", 0.08, 0.6818, 0.6628], ["Si", 0.2831, 0.2438, 0.5302], ["N", 0.899, 0.3656, 0.4784], ["O", 0.9539, 0.9133, 0.5356], ["O", 0.1588, 0.6, 0.8781], ["Si", 0.2846, 0.9289, 0.7993], ["N", 0.8872, 0.35, 0.5747], ["N", 0.7661, 0.0765, 0.7156], ["Ti", 0.0385, 0.6193, 0.9166], ["Ti", 0.0794, 0.0581, 0.7389], ["Si", 0.9383, 0.4077, 0.8685], ["O", 0.4313, 0.6991, 0.7531], ["O", 0.1536, 0.8351, 0.568], ["Si", 0.9184, 0.2931, 0.6225], ["N", 0.7578, 0.554, 0.6154], ["O", 0.6376, 0.2669, 0.6824], ["O", 0.0632, 0.3838, 0.8451], ["N", 0.9292, 0.6925, 0.6585], ["Ti", 0.2916, 0.8514, 0.5981], ["Si", 0.2364, 0.0343, 0.4726], ["O", 0.4412, 0.4968, 0.7181], ["O", 0.3327, 0.4303, 0.4424], ["Si", 0.6424, 0.0485, 0.5152]]}, "definitions": "The barrier for holes is the channel's valence edge less the insulator's, and that for electrons is the insulator's conduction edge less the channel's. By our own rule, the glass's valence edge passes over one filled level for every 20 anions, which in oxides usually puts it 0.2 to 0.7 eV under the highest, and with nitrogen can put it further. Its conduction edge passes over up to as many empty levels that are spread over fewer than ten atoms.", "run_times": ["r²SCAN and HSE06 on the channel's crystal in our DFT code (8 atoms): 85 s on 16 vCPUs (Intel Xeon).", "melt, quench and vibrations of the glass with PET-MAD, 6 runs (115 atoms): 1,496 to 3,101 s each on 4 vCPUs (AMD EPYC).", "r²SCAN relaxation of the glass in our DFT code, 6 runs (115 atoms): 349 to 1,073 s each on 16 vCPUs (Intel Xeon).", "levels of the glass in our DFT code, once with HSE06 and twice with dielectric-dependent PBE0, 6 runs (115 atoms): 582 to 804 s each on 16 vCPUs (Intel Xeon).", "melt and quench of the insulator on the channel with PET-MAD, 10 runs (241 atoms): 625 to 1,534 s each on 16 vCPUs (AMD EPYC, Intel Xeon).", "r²SCAN relaxation of the stack in our DFT code, 10 runs (241 atoms): 265 to 491 s each on 16 vCPUs (Intel Xeon)."]}